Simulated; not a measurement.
{"formula": "Sb2Te2Se", "space_group": "R3m", "property": "orbital make-up of the electronic states", "method": {"name": "r²SCAN+rVV10, with Löwdin's projections of the states", "program": "our DFT code", "known_error": "In our tests on 61 crystals, our DFT code and VASP agreed within 0.05 eV on a centre and 1 point on a share nine times in ten, but another choice of orbitals often changes a share by 10 to 60% of itself, and typically moves a centre by 0.1 eV, or by 0.3 for an early metal's d and 0.7 for a metal's p."}, "notes": ["Our DFT code projects the states on free atoms' orbitals, made orthogonal by Löwdin's method, and our own script averages over energy, so counts and shares are approximate.", "A shell's centre is the mean energy of the middle 80% of its filled states, over all its element's atoms, and its marks are the means around their 10% and 90% points. Its count includes its share of the bonds, so a formally empty shell has one too.", "Energies are from the valence-band top, and states are counted down to −17 eV. A shell may have gaps between its marks, so its centre is a mean and needn't be a level. Weight in a distant band can pull a mark far out, and the centre too.", "The shares of the highest filled and the lowest empty state are means over any states that are degenerate with them. Those within 0.3 eV can differ, since a flatter band nearby can outweigh that state.", "The rest of the states lies in shells that aren't named, such as most elements' outer s, or in no orbital, as between the atoms.", "These states are calculated without spin–orbit coupling, which would split Sb 5p, Se 4p and Te 5p, and could mix or swap the make-up of the band edges.", "The remaining notes are on the crystal's structure and ground state.", "The ground state's two gaps alone don't show whether spin–orbit coupling has inverted the bands.", "Without spin–orbit coupling, a narrow gap in r²SCAN+rVV10 of a compound of Sb, Te, Hg or Tl can be too wide as well as too narrow.", "With spin–orbit coupling a gap in r²SCAN+rVV10 is usually too narrow, unless the bands are inverted, so it needn't be nearer the real one than the gap without."], "values": {"filled_shells": {"Sb 5s": {"electrons_per_atom": 1.9, "centre_eV": -8.95, "lower_mark_eV": -12.7, "upper_mark_eV": -1.8}, "Sb 5p": {"electrons_per_atom": 2.7, "centre_eV": null, "lower_mark_eV": null, "upper_mark_eV": -2.1}, "Te 5s": {"electrons_per_atom": 1.9, "centre_eV": -11.28, "lower_mark_eV": -12.7, "upper_mark_eV": -7.0}, "Te 5p": {"electrons_per_atom": 4.2, "centre_eV": -2.8, "lower_mark_eV": -6.3, "upper_mark_eV": -0.9}, "Se 4p": {"electrons_per_atom": 4.4, "centre_eV": -2.97, "lower_mark_eV": -5.9, "upper_mark_eV": -0.8}}, "shares_within_0.3_eV_of_the_valence_band_top_percent": {"Te 5p": 44, "Se 4p": 25, "Sb 5s": 14, "Sb 5p": 12, "Te 5s": 2, "the rest": 3}, "shares_within_0.3_eV_of_the_conduction_band_bottom_percent": {"Sb 5p": 63, "Te 5p": 19, "Se 4p": 5, "Te 5s": 5, "Sb 5s": 2, "the rest": 7}, "shares_of_the_highest_filled_state_percent": {"Te 5p": 33, "Se 4p": 26, "Sb 5p": 18, "Sb 5s": 14, "Te 5s": 4, "the rest": 5}, "shares_of_the_lowest_empty_state_percent": {"Sb 5p": 71, "Te 5p": 14, "Te 5s": 5, "Sb 5s": 1, "Se 4p": 1, "the rest": 8}}, "structure": {"cell": {"a": 4.202, "c": 30.187}, "sites": [["Sb", "3a", 0, 0, 0], ["Sb", "3a", 0, 0, 0.1995], ["Te", "3a", 0, 0, 0.3906], ["Te", "3a", 0, 0, 0.5986], ["Se", "3a", 0, 0, 0.8178]], "relaxed_in": "r²SCAN+rVV10", "starting_structure": "a calculated one from the Alexandria database"}, "ground_state": {"method": "r²SCAN+rVV10", "program": "our DFT code", "energy_above_hull_meV_per_atom": 30, "magnetic_order": "none"}, "notes_on_the_results": {"notes": ["Part of Sb 5p lies far down, among the s bands, which pull its lower mark down to −9.9 eV, and can pull its centre too, which comes out at −4.18 eV, so neither is given as a value.", "The remaining notes are on the crystal's structure and ground state.", "The crystal lies 30 meV per atom above another structure of this formula, a measured one (COD 9007591) in space group R-3m."]}, "run_times": {"this_property": ["Our DFT code, r²SCAN+rVV10 single point with density of states (5 atoms, 8×8×8 k-mesh, 15×15×15 k-mesh for the density of states): 21 s on 16 vCPUs (AMD EPYC)."]}}